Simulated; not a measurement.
{"formula": "LaAc3S6", "space_group": "R-3", "property": "Bader charges", "method": {"name": "r²SCAN+rVV10, with Bader's analysis of the density", "program": "our DFT code", "known_error": "In our tests on over 100 crystals, our DFT code's and VASP's mean charges of an element differed by 0.01 e in the median, and by about 0.3 e at most, in perchlorates, where our DFT code's match a calculation with all the electrons."}, "notes": ["A Bader charge is not an oxidation state: in a salt it's usually smaller, and in an alloy it also counts how the atoms share the space.", "Our own script averages the atoms' charges, and gives any maximum of the density on a bond between two like atoms of a non-metal or metalloid to those atoms.", "The values leave out spin–orbit coupling.", "The remaining notes are on the crystal's structure and ground state.", "The gap in r²SCAN+rVV10 is typically 20 to 30% too narrow, by our tests."], "values": {"mean_charges_e": {"La": 1.94, "Ac": 2.11, "S": -1.38}, "mean_basin_volumes_Å3": {"La": 21.2, "Ac": 26.4, "S": 37.2}}, "structure": {"cell": {"a": 12.438, "c": 14.535}, "sites": [["La", "3a", 0, 0, 0], ["La", "3b", 0, 0, 0.5], ["Ac", "18f", 0.0451, 0.2686, 0.2041], ["S", "18f", 0.0244, 0.213, 0.4022], ["S", "18f", 0.0303, 0.19, 0.8758]], "relaxed_in": "r²SCAN+rVV10", "starting_structure": "a calculated one from the Alexandria database"}, "ground_state": {"method": "r²SCAN+rVV10", "program": "our DFT code", "energy_above_hull_meV_per_atom": 89, "magnetic_order": "none"}, "run_times": {"this_property": ["Our DFT code, r²SCAN+rVV10 single point with Bader charges (20 atoms, 54 k-points): 56 s on 16 vCPUs (Intel Xeon)."]}}